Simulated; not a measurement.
{"series": "Guests making the same hops into vacancies of amorphous TiSi, in which only the guest changes", "guest": "Sn", "host": "amorphous TiSi", "what": "One Sn atom on a site of Ti, hopping into a vacancy of that site's element beside it. A real glass needn't diffuse by vacancies, which can close up, above all when it's warm.", "method": "Plane-wave PAW DFT in our DFT code, in neutral cells at the host's own lattice, with a Gaussian smearing of 0.1 eV and no vibrational terms. r²SCAN relaxed the atoms to about 0.025 eV/Å, and ran climbing-image elastic bands to 0.06, at the one k-point (¼, ¼, ¼) and without the program's default test that a top has only one unstable direction. Its energies are single points with a search for lower electronic states, on a shifted 2×2×2 mesh, with a smooth cutoff centred on 510 eV, and are extrapolated to no smearing. PBEsol and RPBE have the same structures, scaled to the host's volume in that functional, with no relaxation or search of their own, so a very low barrier can come out negative. They start from r²SCAN's state, or for a foreign guest from V to Ni afresh, with a moment on it.", "search": "The learned potential PET-MAD-S 1.6 tried 24 random vacancies, each with up to three of its nearest like atoms. 23 stayed open at both ends of a hop with a barrier, and each took its easiest such hop. r²SCAN ran 12 of them for the host's own atom, and these are among those that it confirmed. So they aren't a fair sample of all its sites, and probably favour that atom over a guest. A guest starts from that atom's band. The potential also relaxed three bowed paths for it, and r²SCAN ran the lowest that went another way, if that was about as low. Other neighbours' hops, and the vacancy's way back round the guest, weren't tried.", "definitions": "The substitution energy is that of exchanging a host atom for the guest, with both elements as reservoirs. It and the binding count from any lower state to which the host relaxed once its atom was put back (host_settled_by_eV). A vacancy's formation energy is against its own element too. The binding is positive where the guest makes the vacancy cheaper to form. The barrier is the path's top over its start. The activation over the host's own atom is the guest's barrier, less that atom's on the same hop and less the binding. An element's reference is its crystal, relaxed in each functional: white (β) Sn; hexagonal close-packed Ti. A rate is (kT/h) exp(−barrier/kT), with that prefactor assumed, for a guest that is already at the start. It ignores the hop back, and so is no rate of diffusion. Neighbours lie within 0.45 Å of the sum of the two covalent radii. Charges and volumes are Bader's, and are null where the program warned of unstable basins at or beside the guest, and for Be, whose charges proved erratic. Moments are Hirshfeld's, and in a host that is otherwise no magnet a small one on the cell alone may be an artefact. atoms_near lists those within 3.6 Å of the guest, by their x, y and z from it in Å. band is at the one k-point, and gives each image's distance of the guest from its start in Å, and its energy in eV. Of the other bands, an unfinished one was usually stopped as too high, so its top is no saddle, and one to no well ends under 0.05 eV below its top. band's_warnings are the program's own codes. estimated_change_at_a_relaxed_volume_eV comes from the pressures and the bulk modulus, and isn't included in any value.", "lab_check": "This sort of host hasn't been checked. In metallic glasses, changes between guests in the main method's mean activation over the host's own atom missed those in measured activation energies of diffusion by 105% of their size.", "known_errors": "Sites differ, and one guest's barriers in one host scatter by a median 60% of their mean. A missed path leaves a barrier too high. Twice as many bowed paths from another seed moved 48 barriers by a mean of 0.000 eV (0.0% of their mean size). Going from the one k-point to the mesh moved 1309 barriers of voids and vacancies by a mean of 0.05 eV (5% of their mean size), and a 3×3×3 mesh then moved 16 voids' barriers by a mean of 0.02 eV (1% of their mean size). VASP's r²SCAN, on the same structures, differed from 23 barriers by a mean of 0.005 eV (0.5% of their mean size). The test of a top's order left 13 voids' barriers unchanged, 12 of them in metallic glasses. Three more, in trial cells of nitrides, gave no comparison, as the repeat found a lower start. No larger cell was tried.", "the_host": {"cells": "3 periodic cells with no surface, chosen from four or five for a low energy and no strong Bragg peak, though so small a cell can be partly ordered or demixed. Learned potentials quenched them from the melt (NEP89, under 1 GPa, at about 2, 10 and 30 K/ps). The learned PET-MAD-S 1.6 annealed each briefly and kept whichever of 450 or more local disturbances, swaps of unlike atoms among them, lowered it, and r²SCAN relaxed it to about zero stress. Such a glass can still settle further, and a deposited film can be more porous, less pure or crystalline.", "atoms_in_a_cell": {"Si": 54, "Ti": 54}, "in_r²SCAN_without_spin": {"density_g_cm3": 4.21, "one_cell's_rough_bulk_modulus_GPa": 140, "states_at_the_Fermi_level_per_eV_and_atom": 0.58, "mean_Bader_charges_e": {"Si": -1.16, "Ti": 1.16}}}, "over_the_hops": {"on_Ti_sites": {"substitution_energy_eV": {"count": 4, "mean": {"r²SCAN": 1.98, "PBEsol": 1.81, "RPBE": 1.85}, "r²SCAN's_range": [1.45, 3.05], "r²SCAN's_standard_error": 0.37, "methods'_agreement_beyond_0.05_eV": {"on_each_member's_sign": {"agree": 4, "disagree": 0}, "on_each_pair's_order": {"agree": 5, "disagree": 1}}}, "binding_to_the_vacancy_eV": {"count": 4, "mean": {"r²SCAN": 0.04, "PBEsol": 0.08, "RPBE": 0.07}, "r²SCAN's_range": [-0.23, 0.67], "r²SCAN's_standard_error": 0.21, "methods'_agreement_beyond_0.05_eV": {"on_each_member's_sign": {"agree": 3, "disagree": 0, "too_close_to_tell": 1}, "on_each_pair's_order": {"agree": 4, "disagree": 0, "too_close_to_tell": 2}}}, "barrier_eV": {"count": 3, "mean": {"r²SCAN": 0.31, "PBEsol": 0.34, "RPBE": 0.3}, "r²SCAN's_range": [0.16, 0.45], "r²SCAN's_standard_error": 0.08, "methods'_agreement_beyond_0.05_eV": {"on_each_member's_sign": {"agree": 3, "disagree": 0}, "on_each_pair's_order": {"agree": 3, "disagree": 0}}}, "activation_over_the_host's_own_atom_eV": {"count": 3, "mean": {"r²SCAN": -0.51, "PBEsol": -0.56, "RPBE": -0.51}, "r²SCAN's_range": [-0.82, -0.15], "r²SCAN's_standard_error": 0.19, "methods'_agreement_beyond_0.05_eV": {"on_each_member's_sign": {"agree": 3, "disagree": 0}, "on_each_pair's_order": {"agree": 3, "disagree": 0}}}}}, "hops": [{"hop": 1, "cell": 1, "between_sites_of": "Ti", "barrier_eV": {"r²SCAN": 0.45, "PBEsol": 0.43, "RPBE": 0.41}, "end_over_start_eV": {"r²SCAN": 0.24, "PBEsol": 0.24, "RPBE": 0.23}, "substitution_energy_eV": {"r²SCAN": 1.45, "PBEsol": 1.41, "RPBE": 1.38}, "binding_to_the_vacancy_eV": {"r²SCAN": -0.19, "PBEsol": -0.07, "RPBE": -0.11}, "activation_over_the_host's_own_atom_eV": {"r²SCAN": -0.15, "PBEsol": -0.33, "RPBE": -0.19}, "barrier_of_the_host's_own_atom_eV": {"r²SCAN": 0.79, "PBEsol": 0.83, "RPBE": 0.7}, "vacancy's_formation_energy_with_no_guest_eV": {"r²SCAN": 2.57, "PBEsol": 2.69, "RPBE": 2.38}, "log10_of_the_hop's_rate_per_s": {"100 °C": {"r²SCAN": 6.9, "PBEsol": 7.1, "RPBE": 7.4, "spread": 0.5}, "400 °C": {"r²SCAN": 9.8, "PBEsol": 9.9, "RPBE": 10.1, "spread": 0.3}}, "in_r²SCAN": {"with_no_vacancy": {"distance_from_the_site_Å": 0.1, "neighbours": {"Ti": {"count": 6, "shortest_Å": 2.68, "mean_Å": 2.87}}, "charge_e": -0.35, "volume_Å³": 21.6, "moment_μB": 0.0}, "at_the_start": {"neighbours": {"Si": {"count": 4, "shortest_Å": 2.86, "mean_Å": 2.91}, "Ti": {"count": 5, "shortest_Å": 2.79, "mean_Å": 2.9}}, "charge_e": -0.17, "volume_Å³": 21.9, "moment_μB": 0.0, "atoms_near": "Ti -1.39 -1.59 -1.82; Ti 1.67 1.31 1.82; Si 2.21 1.57 -0.90; Ti -0.06 1.73 -2.30; Si -1.29 1.40 2.20; Si 1.91 -1.78 1.34; Si 0.30 -2.90 -0.37; Ti -0.21 -0.87 2.84; Si -1.81 -2.13 1.16; Ti -2.95 0.29 0.70; Si -1.69 2.61 -0.46; Si -2.58 0.69 -1.85; Si 0.42 -0.53 -3.33; Ti 0.68 3.42 0.21"}, "at_the_top": {"neighbours": {"Si": {"count": 4, "shortest_Å": 2.72, "mean_Å": 2.74}, "Ti": {"count": 4, "shortest_Å": 2.68, "mean_Å": 2.91}}, "charge_e": -0.01, "volume_Å³": 21.7, "moment_μB": 0.0, "atoms_near": "Ti 1.29 1.12 2.07; Ti -2.06 -1.21 -1.22; Si -0.59 -2.62 0.39; Si 1.14 -1.52 1.95; Si 1.70 2.12 -0.30; Si -0.20 -0.05 -2.76; Ti -0.66 2.22 -1.68; Si -1.20 1.92 2.38; Ti 0.85 -2.38 -2.32; Si 2.08 -2.78 -0.07; Si -3.12 1.16 -1.06; Si -2.50 -1.59 1.94"}, "moving_most_across_the_top": "the guest", "at_the_end": {"neighbours": {"Si": {"count": 5, "shortest_Å": 2.62, "mean_Å": 2.78}, "Ti": {"count": 5, "shortest_Å": 2.77, "mean_Å": 3.02}}, "charge_e": -0.11, "volume_Å³": 22.9, "moment_μB": 0.0}, "jump_Å": 2.1, "neighbours_left_behind": 3, "other_atoms_that_moved_over_1_Å": ["Ti 1.0"], "band": [[0.0, 0.0], [0.1, 0.09], [0.2, 0.21], [0.3, 0.21], [0.6, 0.32], [1.1, 0.48], [1.6, 0.31], [2.1, 0.17]], "moved_with_spin": false, "rise_in_the_cell's_pressure_from_start_to_top_GPa": 0.07, "estimated_change_at_a_relaxed_volume_eV": {"barrier": 0.0}}}, {"hop": 2, "cell": 1, "between_sites_of": "Ti", "no_barrier": "From both sites the guest relaxed to within 1 Å of one place, so it makes no hop between them.", "doubts": ["At the start, the guest lies over 1 Å from its place in the hop of the host's own atom."], "substitution_energy_eV": {"r²SCAN": 3.05, "PBEsol": 2.82, "RPBE": 2.8}, "binding_to_the_vacancy_eV": {"r²SCAN": 0.67, "PBEsol": 0.67, "RPBE": 0.61}, "barrier_of_the_host's_own_atom_eV": {"r²SCAN": 0.69, "PBEsol": 0.48, "RPBE": 0.59}, "vacancy's_formation_energy_with_no_guest_eV": {"r²SCAN": 2.22, "PBEsol": 2.21, "RPBE": 2.04}, "in_r²SCAN": {"with_no_vacancy": {"distance_from_the_site_Å": 1.0, "neighbours": {"Si": {"count": 4, "shortest_Å": 2.62, "mean_Å": 2.75}, "Ti": {"count": 5, "shortest_Å": 2.78, "mean_Å": 2.93}}, "charge_e": -0.05, "volume_Å³": 20.0, "moment_μB": 0.0}, "at_the_start": {"neighbours": {"Si": {"count": 4, "shortest_Å": 2.6, "mean_Å": 2.7}, "Ti": {"count": 4, "shortest_Å": 2.74, "mean_Å": 2.96}}, "charge_e": 0.03, "volume_Å³": 20.6, "moment_μB": 0.0, "atoms_near": "Si 0.47 2.43 -0.80; Si 0.93 -0.27 2.53; Si -0.06 -0.04 -2.72; Ti -0.43 -2.34 -1.36; Si 0.39 -2.31 1.44; Ti -0.15 2.07 1.93; Si -2.46 1.24 1.38; Ti -1.57 -0.80 2.55; Si -2.66 -1.62 0.07; Ti 2.60 1.49 0.95; Si 3.24 -0.94 0.32; Si 2.12 -2.51 -1.31; Si 2.97 0.76 -1.80"}}}, {"hop": 3, "cell": 2, "between_sites_of": "Ti", "doubts": ["Some of these results are doubtful; see the notes after them."], "barrier_eV": {"r²SCAN": 0.16, "PBEsol": 0.22, "RPBE": 0.17}, "end_over_start_eV": {"r²SCAN": 0.17, "PBEsol": 0.25, "RPBE": 0.19}, "substitution_energy_eV": {"r²SCAN": 1.56, "PBEsol": 1.35, "RPBE": 1.52}, "binding_to_the_vacancy_eV": {"r²SCAN": -0.1, "PBEsol": -0.08, "RPBE": -0.04}, "activation_over_the_host's_own_atom_eV": {"r²SCAN": -0.82, "PBEsol": -0.75, "RPBE": -0.79}, "barrier_of_the_host's_own_atom_eV": {"r²SCAN": 1.09, "PBEsol": 1.05, "RPBE": 1.0}, "vacancy's_formation_energy_with_no_guest_eV": {"r²SCAN": 1.97, "PBEsol": 2.03, "RPBE": 1.84}, "log10_of_the_hop's_rate_per_s": {"100 °C": {"r²SCAN": 10.7, "PBEsol": 10.0, "RPBE": 10.6, "spread": 0.7}, "400 °C": {"r²SCAN": 11.9, "PBEsol": 11.5, "RPBE": 11.9, "spread": 0.4}}, "in_r²SCAN": {"with_no_vacancy": {"distance_from_the_site_Å": 0.1, "neighbours": {"Si": {"count": 4, "shortest_Å": 2.69, "mean_Å": 2.78}, "Ti": {"count": 8, "shortest_Å": 2.8, "mean_Å": 3.03}}, "charge_e": -0.24, "volume_Å³": 21.1, "moment_μB": 0.0}, "at_the_start": {"neighbours": {"Si": {"count": 3, "shortest_Å": 2.73, "mean_Å": 2.75}, "Ti": {"count": 6, "shortest_Å": 2.77, "mean_Å": 3.04}}, "charge_e": -0.01, "volume_Å³": 21.3, "moment_μB": 0.0, "atoms_near": "Si -1.28 -1.34 -2.01; Si 2.16 0.53 -1.60; Ti 1.05 0.31 2.55; Si -1.94 2.00 0.05; Ti -2.77 -0.52 -0.04; Si -1.46 -0.89 2.42; Si 2.51 1.49 0.65; Ti 2.80 -1.18 0.52; Ti 1.31 -1.92 -2.12; Ti 0.33 2.96 1.11; Ti 0.15 0.46 -3.19; Si -1.11 1.73 2.82; Si -1.44 2.22 -2.30; Ti 0.95 2.97 -1.63; Si 1.22 -3.31 0.31"}, "at_the_top": {"neighbours": {"Si": {"count": 4, "shortest_Å": 2.66, "mean_Å": 2.77}, "Ti": {"count": 4, "shortest_Å": 2.82, "mean_Å": 2.85}}, "charge_e": -0.06, "volume_Å³": 21.8, "moment_μB": 0.0, "atoms_near": "Si -1.29 -0.51 -2.26; Si -1.51 0.18 2.29; Si 1.34 -2.40 0.22; Ti 2.79 -0.22 0.35; Ti 0.99 1.25 2.32; Ti -2.76 0.53 -0.37; Ti 1.28 -1.08 -2.40; Si 2.00 1.25 -1.74; Si 1.46 -1.31 2.47; Si 2.34 2.43 0.37"}, "moving_most_across_the_top": "Ti, 4.6 Å from the guest", "at_the_end": {"neighbours": {"Si": {"count": 3, "shortest_Å": 2.65, "mean_Å": 2.71}, "Ti": {"count": 4, "shortest_Å": 2.82, "mean_Å": 2.85}}, "charge_e": -0.06, "volume_Å³": 21.8, "moment_μB": 0.0}, "jump_Å": 1.1, "neighbours_left_behind": 4, "other_atoms_that_moved_over_1_Å": [], "band": [[0.0, 0.0], [0.1, 0.08], [0.6, 0.09], [0.8, 0.07], [1.0, 0.08], [1.1, 0.11], [1.1, 0.11]], "moved_with_spin": false, "rise_in_the_cell's_pressure_from_start_to_top_GPa": 0.24, "estimated_change_at_a_relaxed_volume_eV": {"barrier": 0.0}}, "notes_on_the_results": {"doubts": ["The motion across the top is chiefly that of other atoms, so the barrier of the hopping atom's own step may differ.", "The end lies under 0.05 eV below the top, on the band or in the single points, so the guest may fall straight back.", "At the end, the guest lies over 1 Å from its place in the hop of the host's own atom."]}}, {"hop": 4, "cell": 3, "between_sites_of": "Ti", "barrier_eV": {"r²SCAN": 0.31, "PBEsol": 0.38, "RPBE": 0.32}, "end_over_start_eV": {"r²SCAN": 0.24, "PBEsol": 0.36, "RPBE": 0.29}, "substitution_energy_eV": {"r²SCAN": 1.87, "PBEsol": 1.67, "RPBE": 1.71}, "binding_to_the_vacancy_eV": {"r²SCAN": -0.23, "PBEsol": -0.2, "RPBE": -0.16}, "activation_over_the_host's_own_atom_eV": {"r²SCAN": -0.55, "PBEsol": -0.6, "RPBE": -0.54}, "barrier_of_the_host's_own_atom_eV": {"r²SCAN": 1.08, "PBEsol": 1.18, "RPBE": 1.02}, "vacancy's_formation_energy_with_no_guest_eV": {"r²SCAN": 2.47, "PBEsol": 2.56, "RPBE": 2.29}, "log10_of_the_hop's_rate_per_s": {"100 °C": {"r²SCAN": 8.7, "PBEsol": 7.8, "RPBE": 8.6, "spread": 0.9}, "400 °C": {"r²SCAN": 10.8, "PBEsol": 10.3, "RPBE": 10.8, "spread": 0.5}}, "in_r²SCAN": {"with_no_vacancy": {"distance_from_the_site_Å": 0.5, "neighbours": {"Si": {"count": 3, "shortest_Å": 2.7, "mean_Å": 2.75}, "Ti": {"count": 5, "shortest_Å": 2.84, "mean_Å": 3.05}}, "charge_e": 0.01, "volume_Å³": 21.3, "moment_μB": 0.0}, "at_the_start": {"neighbours": {"Si": {"count": 3, "shortest_Å": 2.71, "mean_Å": 2.79}, "Ti": {"count": 4, "shortest_Å": 2.86, "mean_Å": 3.08}}, "charge_e": 0.12, "volume_Å³": 22.5, "moment_μB": 0.0, "atoms_near": "Si 0.04 -1.19 2.43; Si 2.02 1.83 0.27; Ti -1.99 0.49 1.99; Si -1.32 -2.38 -1.04; Si -1.63 -0.49 -2.43; Ti 0.97 -2.90 0.01; Si 1.91 -1.41 -2.08; Ti 3.15 -0.40 0.05; Si -2.86 1.50 -0.33; Ti 0.86 1.38 2.82; Si 0.84 2.66 -1.89; Si 0.29 0.47 -3.37; Ti -1.87 -2.49 1.50"}, "at_the_top": {"neighbours": {"Si": {"count": 3, "shortest_Å": 2.57, "mean_Å": 2.72}, "Ti": {"count": 3, "shortest_Å": 2.8, "mean_Å": 3.02}}, "charge_e": 0.06, "volume_Å³": 23.7, "moment_μB": 0.0, "atoms_near": "Si 2.55 0.16 0.30; Si -2.60 -0.04 -0.52; Ti -1.72 -0.98 1.97; Si 1.35 1.19 -2.33; Ti 1.12 0.12 2.83; Si -1.00 1.47 2.59; Ti -1.28 0.71 -2.87; Si 0.45 -2.55 2.15; Si -2.11 2.55 -0.69; Si -0.10 3.42 0.23; Si -1.20 -2.05 -2.54; Ti 2.30 2.74 -0.35"}, "moving_most_across_the_top": "the guest", "at_the_end": {"neighbours": {"Si": {"count": 3, "shortest_Å": 2.61, "mean_Å": 2.73}, "Ti": {"count": 4, "shortest_Å": 2.87, "mean_Å": 3.09}}, "charge_e": 0.11, "volume_Å³": 23.0, "moment_μB": 0.0}, "jump_Å": 2.18, "neighbours_left_behind": 4, "other_atoms_that_moved_over_1_Å": [], "band": [[0.0, 0.0], [0.3, 0.06], [0.8, 0.2], [1.1, 0.29], [1.6, 0.34], [1.9, 0.3], [2.2, 0.26]], "other_bands'_tops_eV": ["0.34"], "moved_with_spin": false, "rise_in_the_cell's_pressure_from_start_to_top_GPa": 0.26, "estimated_change_at_a_relaxed_volume_eV": {"barrier": -0.01}}}], "run_times": ["r²SCAN relaxations and elastic bands in our DFT code, for a hop into a vacancy, 4 runs (107 atoms): 23 to 32 s each on one H200.", "searches for lower electronic states, and single points in r²SCAN, PBEsol and RPBE, in our DFT code, 6 runs (107 to 108 atoms): 31 to 106 s each on one H200.", "a search for paths on the learned potential PET-MAD-S 1.6, 4 runs (107 atoms): 50 to 462 s each on 4 vCPUs (AMD EPYC).", "r²SCAN relaxations and elastic bands in our DFT code, for a hop into a vacancy, 4 runs (107 atoms): 21 to 51 s each on one H100.", "searches for lower electronic states, and single points in r²SCAN, PBEsol and RPBE, in our DFT code, 9 runs (107 to 108 atoms): 32 to 106 s each on one H100.", "r²SCAN relaxations in our DFT code, of a guest on the host's site, 4 runs (108 atoms): 347 to 1,245 s each on 8 vCPUs (Intel Xeon).", "r²SCAN relaxation of an element's crystal in our DFT code, 2 runs (2 atoms): 12 to 33 s each on 8 vCPUs (AMD EPYC).", "PBEsol relaxation of an element's crystal in our DFT code, 2 runs (2 atoms): 8 to 26 s each on 8 vCPUs (AMD EPYC).", "RPBE relaxation of an element's crystal in our DFT code, 2 runs (2 atoms): 8 to 28 s each on 8 vCPUs (AMD EPYC)."]}